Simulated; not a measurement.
{"formula": "ScZn11Ge", "space_group": "C2/m", "property": "plasma frequency and Fermi velocity", "method": {"name": "r²SCAN", "program": "The DFT code and BoltzTraP2 26.3.1", "known_error": "In our tests on 28 metals, its plasma frequencies missed the measured ones by 13% in the median and were mostly too high, most of all in the magnets Fe and FeSn, at 1.7 and 2.6 times the measured."}, "notes": ["BoltzTraP2 interpolated the bands from 6538 irreducible k-points. The sums over the Fermi surface are at 300 K, without spin–orbit coupling. The plasma frequency is Drude's, unscreened. All electrons are taken to have one mean free path λ, which isn't calculated. Correlations that make electrons heavier are left out."], "values": {"plasma_frequency_eV": 5.25, "rms_fermi_velocity_1e5_m_per_s": 7.87, "resistivity_times_mean_free_path_1e-16_ohm_m2": 15.1, "lowest_plasma_frequency_eV": 4.62, "highest_plasma_frequency_eV": 6.11, "resistivity_times_mean_free_path_along_best_axis_1e-16_ohm_m2": 11.9, "resistivity_times_mean_free_path_along_worst_axis_1e-16_ohm_m2": 18.0}, "structure": {"cell": {"a": 5.253, "b": 12.284, "c": 6.648, "beta": 113.32}, "sites": [["Sc", "2a", 0, 0, 0], ["Zn", "2d", 0, 0.5, 0.5], ["Zn", "4e", 0.25, 0.25, 0], ["Zn", "8j", 0.0962, 0.3916, 0.212], ["Zn", "8j", 0.1926, 0.1789, 0.3509], ["Ge", "2c", 0, 0, 0.5]], "relaxed_in": "r²SCAN", "starting_structure": "a calculated one from the Alexandria database"}, "ground_state": {"method": "r²SCAN", "program": "dft", "energy_above_hull_meV_per_atom": 85, "magnetic_order": "none"}, "notes_on_the_results": {"notes": ["The plasma frequency is 6.11 eV at 7° from a, 4.90 at 7° from the normal to the ab plane and 4.62 along b, with a root mean square of 5.25. On their own k-mesh, these sums have 0.26 states per eV and atom at the Fermi level.", "The resistivity times λ is 11.9 × 10⁻¹⁶ Ω m² at 9° from a, 17.1 at 9° from the normal to the ab plane and 18.0 along b, with a harmonic mean of 15.1."]}, "run_times": {"this_property": ["r²SCAN single point with band energies, 11 runs (13 atoms, 240 k-points): from 8 s (bands at 125 k-points) to 76 s (bands at 2,390 k-points) on 16 vCPUs, summing to 5.3 min.", "BoltzTraP2, band interpolation and Boltzmann transport, 4 runs (13 atoms, 5 bands): from 7 s (318 irreducible k-points) to 33 s (2,390 irreducible k-points) on 4 vCPUs (AMD EPYC), summing to 56 s.", "BoltzTraP2, band interpolation and Boltzmann transport (13 atoms, 5 bands, 6,538 irreducible k-points): 2.1 min on 32 vCPUs (AMD EPYC).", "Together these used 2.6 vCPU-hours."]}}